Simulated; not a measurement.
{"formula": "MgTi2Sn", "space_group": "P4/mmm", "property": "optical response and colour of a metal", "method": {"name": "r²SCAN", "program": "dft", "known_error": "In our tests on 21 metals, its reflectance near 633 nm missed the measured one by 4 percentage points in the median, but by 19 to 28 in copper, TiN and AuAl₂, and in an earlier test by 38 in VN."}, "notes": ["The spectrum is that of independent particles, without local fields or spin–orbit coupling. The free electrons' damping isn't calculated, but taken as 0.1 eV. The transitions between bands are smeared by 0.1 eV, and their lifetimes, which would smooth peaks and dips, are left out.", "A reflectance is a flat surface's at normal incidence, and the colour is that of its mirror reflection in daylight. They and ε are means over polarisations. The film is free-standing and has that mean ε, and the sunlight is AM1.5G. The sphere is far smaller than the wavelength, and a value for a range is a mean over photon energy.", "These are the figures of the magnetic order that is given, and can change much with that order. The plasma energy and colour can be far off if the moments are false. Its magnetic order, with its orbitals, has less symmetry than the structure, and so adds to any difference between polarisations. Domains, or warmth, would average that part out.", "The lowest plasmon is taken as the first energy at which ε₁ rises through zero with an ε₂ under 2, or under 5 if that zero is sharp. The strongest peak of energy loss can lie far higher. Over 8 eV ε₁ often grazes zero, so the plasmon can be many eV wide, and another zero could have counted. Its energy hasn't been tested against measurement.", "The remaining notes are on the crystal's structure and ground state.", "r²SCAN can give a metal moments that are too large, or that the real one lacks, and can choose the wrong order."], "caution": "The crystal's structure or ground state is in some doubt; see the notes after the results.", "values": {"unscreened_plasma_energy_of_free_electrons_eV": 2.45, "polarisation_of_plasmon_and_onset": "along c", "lowest_plasmon_eV": 14.33, "interband_onset_eV": null, "reflectance_percent": {"450 nm": 46, "550 nm": 49, "633 nm": 52, "650 nm": 52}, "permittivity_at_633_nm": {"ε1": 1.7, "ε2": 20}, "interband_ε2": {"0.5 eV": 39, "0.75 eV": 36, "1 eV": 29, "1.25 eV": 24, "1.5 eV": 27, "2 eV": 19, "3 eV": 13, "5 eV": 11}, "colour_CIELAB": {"L*": 76, "a*": 2, "b*": 3, "C*": 4}, "sunlight_absorbed_by_an_opaque_piece_percent": 48, "daylight_through_a_10_nm_film_percent": 27, "width_of_hyperbolic_range_eV": null, "absorption_of_a_small_sphere_in_water_um2_per_um3": {"400 to 700 nm": 16, "700 to 1350 nm": 5.2}, "mean_interband_ε2_from_800_to_2500_nm": 30}, "structure": {"cell": {"a": 4.178, "c": 4.378}, "sites": [["Mg", "1a", 0, 0, 0], ["Ti", "2e", 0, 0.5, 0.5], ["Sn", "1c", 0.5, 0.5, 0]], "relaxed_in": "r²SCAN", "starting_structure": "a calculated one from the Alexandria database"}, "ground_state": {"method": "r²SCAN", "program": "dft", "energy_above_hull_meV_per_atom": 87, "magnetic_order": "antiferromagnetic"}, "notes_on_the_results": {"notes": ["The free electrons' plasma energy is 2.45 eV (2.3 across c and 2.8 along c). The plasmon is given for light polarised along c, where the crystal conducts best. That polarisation's ε₁ first rises through zero at 0.39 eV, but with an ε₂ of 44 that is too damped to count as a plasmon. The lowest zero that is sharp, or has little loss, is the plasmon at 14.33 eV.", "Up to 8 eV, the mean ε₂ of the transitions between bands has a local peak of 40 at 0.5 eV. For light polarised along c, the ε₂ of the transitions between bands is already over 1 at 0.3 eV, the lowest energy that is looked at, so no onset is given. A clear window, in which it stays under 1 just above the plasmon, is looked for only where the plasmon lies under 5 eV.", "At 633 nm, by axis, ε is 0.58 + 21i across c and 3.9 + 17i along c. Depending on the polarisation, the reflectance runs from 47 to 59%, a contrast of 11 points by the unrounded values.", "The absorption of a small sphere of it in water has no strong, clear peak between 0.5 and 5 eV, but rises to 42 μm² per μm³ by 5 eV. The sphere's plasmon needs ε₁ near −3.5 and a small ε₂.", "From 1.70 eV to 2.54 eV, ε₁ is negative for one polarisation and positive for another, and that is the widest of several such stretches. But to count as hyperbolic it has to be larger in size than ε₂ in both, and no such range is 0.05 eV wide. Within that stretch it comes nearest at 2.08 eV, where ε is −0.31 + 19i across c and 2.5 + 16i along c.", "The order of its spins splits polarisations that the structure makes alike, so its contrast between polarisations and any hyperbolic range may owe something to that order, and aren't given as values.", "The remaining notes are on the crystal's structure and ground state.", "In its magnetic order, a distortion strains the crystal by up to 0.5%, which is averaged out in the structure that is given."]}, "run_times": {"this_property": ["r²SCAN single point with independent-particle optics (8 atoms, 1,408 k-points, 704-point k-mesh for the optics, 115 bands, k·p interpolation between the k-points, spin-polarised): 70 s on 16 vCPUs (Intel Xeon)."]}}